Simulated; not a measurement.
{"formula": "KBa4Sb3O", "space_group": "I4/mcm", "property": "relaxed structure and formation energy", "method": {"name": "r²SCAN+rVV10", "program": "dft", "known_error": "On compounds with a large volume per atom in our tests, it missed measured formation enthalpies by 0.06 eV per atom and volumes by 1.7% on average. Its competing phases and elements may have used one too. Put on one zero, their energies agreed within 0.13 meV per atom in nine of ten, but about one magnetic run in fifty ended in another state."}, "notes": ["A learned potential took the relaxation's first steps, and DFT finished it. No distortion of lower symmetry was looked for, except any that an order of spins or orbitals brings, so the crystal may be unstable against one.", "The values with spin–orbit coupling rest on a further run, with no atom moved. All the others leave it out.", "The hull is built from a list of measured and predicted phases of these elements, in the same method. Most of those were relaxed by a learned potential and then loosely by DFT, which in a few left the potential's cell as it was.", "A label such as Sb1 counts that element's sites, in the structure's order.", "The formation energy is relative to bcc K, bcc Ba, rhombohedral Sb and O₂ molecules.", "Our list of phases has no other structure of this formula, so none was compared.", "The gap in r²SCAN+rVV10 is typically 20 to 30% too narrow, by our tests."], "structure": {"cell": {"a": 8.839, "c": 16.552}, "sites": [["K", "4c", 0, 0, 0], ["Ba", "16l", 0.159, 0.659, 0.1546], ["Sb", "4a", 0, 0, 0.25], ["Sb", "8h", 0.3843, 0.8843, 0], ["O", "4b", 0, 0.5, 0.25]], "relaxed_in": "r²SCAN+rVV10", "before_relaxation": {"source": "a calculated one from the Materials Project", "space_group": "I4/mcm", "cell": {"a": 8.954, "c": 16.844}, "sites": [["K", "4c", 0, 0, 0], ["Ba", "16l", 0.1582, 0.6582, 0.154], ["Sb", "4a", 0, 0, 0.25], ["Sb", "8h", 0.3845, 0.8845, 0], ["O", "4b", 0, 0.5, 0.25]]}}, "values": {"formation_energy_eV_per_atom": -1.582, "energy_above_hull_meV_per_atom": 0, "cohesive_energy_eV_per_atom": 3.92, "band_gap_eV": 1.3, "gap_is_direct": false, "least_direct_gap_eV": 1.33, "density_g_per_cm3": 4.98, "volume_Å3_per_atom": 35.92, "magnetic_order": "none", "formation_energy_with_spin_orbit_eV_per_atom": -1.584, "band_gap_with_spin_orbit_eV": 1.25, "least_direct_gap_with_spin_orbit_eV": 1.3, "dimensions_of_bonding": 3, "is_polar": false, "nearest_neighbours_Å": {"Ba–O": 2.54, "Sb–Sb": 2.89, "Ba–Sb": 3.55, "K–Sb": 3.55}, "neighbours": {"K": "6 Sb (4 at 3.55 and 2 at 4.14 Å) and 8 Ba at 4.20 Å", "Ba": "1 O at 2.54 Å, 5 Sb (2 at 3.55, 2 at 3.68 and 1 at 3.80 Å), 2 Ba at 3.89 and 3.98 Å and 2 K at 4.20 Å", "Sb1": "8 Ba at 3.68 Å and 2 K at 4.14 Å", "Sb2": "1 Sb at 2.89 Å, 2 K at 3.55 Å and 4 Ba at 3.55 Å [2 more Ba at 3.80 Å]", "O": "4 Ba at 2.54 Å [OBa₄ tetrahedron, angles 103 to 113°]"}, "lowest_mixture_of_other_formulas": [{"formula": "K2Ba3Sb4", "space_group": "P2_1/c", "share_of_atoms": 0.5, "formation_energy_eV_per_atom": -1.041, "structure_is_by_analogy": true}, {"formula": "Ba4Sb2O", "space_group": "I4mm", "share_of_atoms": 0.389, "formation_energy_eV_per_atom": -1.814, "structure_is_by_analogy": true}, {"formula": "BaO", "space_group": "Fm-3m", "share_of_atoms": 0.111, "formation_energy_eV_per_atom": -2.831, "structure_is_from": "the Materials Project"}], "energy_above_that_mixture_meV_per_atom": -42}, "notes_on_the_results": {"notes": ["The relaxed crystal is itself among the listed phases, one from the Materials Project, and the Materials Project or the COD lists a sample in its space group.", "No moments survive from a start with parallel spins.", "The band gap is indirect, from Γ to a point near k = (0.28, 0.28, 0). At their nearest, the two edges' k-points lie 0.29 Å⁻¹ apart. The least direct gap lies at a point near k = (0.28, 0.28, 0). Here k is in the reciprocal axes of the conventional cell."]}, "run_times": {"relaxation_and_ground_state": ["r²SCAN+rVV10 single point, 2 runs (18 atoms, 16 k-points): 13 s and 29 s (spin-polarised) on 4 vCPUs (AMD EPYC).", "r²SCAN+rVV10 relaxation, 2 runs (18 atoms): 14 s (16 k-points, 6 steps) and 14 s (75 k-points, 2 steps) on 16 vCPUs (AMD EPYC).", "r²SCAN+rVV10 single point with band energies, 4 runs (18 atoms, 16 k-points): from 12 s (bands at 22 k-points) to 16 s (bands at 38 k-points) on 16 vCPUs (AMD EPYC), summing to 57 s.", "r²SCAN+rVV10+SOC single point with band energies (18 atoms, 16 k-points, bands at 10 k-points): 22 s on 16 vCPUs (AMD EPYC).", "Together these used 31 vCPU-minutes."]}}